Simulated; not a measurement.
{"formula": "Ti2AlC", "space_group": "P6_3/mmc", "property": "the elastic constants, and the bulk, shear and Young's moduli, in HSE06", "method": {"name": "small strains in HSE06, starting from the crystal as relaxed in HSE06", "program": "dft", "run_in": "HSE06", "as_run": ["The DFT code strained the relaxed crystal in HSE06. Its stresses are corrected for a coarse k-mesh by runs of r²SCAN. r²SCAN has next to no gap there, so a second coarse mesh checks that correction."], "in_general": "The crystal is relaxed in HSE06, with D3 dispersion if its ground state is in HSE06+D3 or has layers, chains or molecules, and strained slightly along each independent direction, in its magnetic order. Each cell's atoms are relaxed on a coarse k-mesh, and r²SCAN's change of stress on a fine one corrects for that, except in magnetic, correlated or nearly gapless insulators. The moduli are Hill's means at 0 K. The DFT code relaxes the crystal and each strained cell's atoms, and gives the stresses. Our own scripts combine them and fit the constants."}, "structure": {"cell": {"a": 3.044, "c": 13.669}, "sites": [["Ti", "4f", "1/3", "2/3", 0.583], ["Al", "2c", "1/3", "2/3", 0.25], ["C", "2a", 0, 0, 0]], "relaxed_in": "HSE06", "starting_structure": "a calculated one from the Materials Project"}, "values": {"bulk_modulus_in_HSE06_in_GPa": 152, "shear_modulus_in_HSE06_in_GPa": 130, "Young's_modulus_in_HSE06_in_GPa": 304}, "notes_on_the_results": {"notes": ["The DFT code strained the relaxed crystal in HSE06. Its stresses are corrected for a coarse k-mesh by runs of r²SCAN. r²SCAN has next to no gap there, so a second coarse mesh checks that correction.", "Elastic constants in GPa (atoms relaxed under strains of about 2%, x along a and y in the plane of a and b): C₁₁ = 344, C₁₂ = 68.5, C₁₃ = 60.5, C₃₃ = 304, C₄₄ = 124.", "A polycrystal, by Hill's mean: bulk modulus 152 GPa, shear modulus 130 GPa, Young's modulus 304 GPa, Poisson's ratio 0.17.", "With 162 k-points on the coarse mesh in place of 128, the bulk and shear moduli are 152 and 131 GPa, and single strains' stiffnesses move by up to 2%.", "Held at HSE06's lattice and not its own, and with its atoms relaxed, r²SCAN gives a bulk modulus of 153 GPa and a shear modulus of 126 GPa."], "on_the_method": {"caveats": ["With 162 k-points on the coarse mesh in place of 128, the bulk and shear moduli are 152 and 131 GPa, and single strains' stiffnesses move by up to 2%."]}}, "run_times": {"this_calculation": ["r²SCAN relaxation in a fixed cell for the elastic constants, 5 runs (8 atoms, 2,420 k-points): from 8 s (3 steps) to 73 s (5 steps) on 16 vCPUs (AMD EPYC), summing to 2.4 min.", "HSE06 relaxation in a fixed cell for the elastic constants, 4 runs (8 atoms, 128 k-points, 4 steps): 37 to 76 s each on 16 vCPUs (AMD EPYC), summing to 3.8 min.", "r²SCAN single point for the elastic constants, 10 runs (8 atoms): from 4 s (128 k-points) to 21 s (2,420 k-points) on 4 vCPUs (Intel Xeon), summing to 86 s.", "r²SCAN single point for the elastic constants, 2 runs (8 atoms, 2,420 k-points): 10 to 11 s each on 16 vCPUs (AMD EPYC).", "HSE06 single point for the elastic constants, 4 runs (8 atoms, 162 k-points): 21 to 36 s each on 16 vCPUs (AMD EPYC), summing to 1.9 min.", "Together these used 2.4 vCPU-hours."]}}